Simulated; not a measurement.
{"material": "amorphous Be₀.₅Si₀.₅O₁.₀₉N₀.₂₇ on monolayer MoS₂", "family": "amorphous insulators on monolayer channels", "design": {"channel": "MoS2", "host": "Be", "guest": "Si", "share": 0.5, "nitrogen": 0.2}, "what": "one periodic stack of amorphous Be₀.₅Si₀.₅O₁.₀₉N₀.₂₇ and monolayer MoS₂, with two interfaces", "formula": "Be31Mo12H8N18O70S24Si31", "method": "A stack is periodic, with one perfect trigonal prismatic sheet of 12 formula units between the two faces of a film of the insulator. The film was melted and quenched alone by the learned potential PET-MAD, with every mass set to 25 u, and four hydrogens on each face, which extra anions balance (two H₂O in an oxide). Restraints kept it within 21 Å, the anions apart, and each hydrogen on an anion near its face. That potential, with D3's dispersion, laid the sheet on the film and set the stack's height. Then r²SCAN+rVV10 relaxed its atoms for up to about eight steps at Γ, and r²SCAN at one other k-point lined up the sheet and the film's middle by the potentials at their atoms. The insulator's edges are medians over 6 cells of the glass alone, which PET-MAD quenched and r²SCAN relaxed. They are from PBE0 with 1/ε∞ of exact exchange, in one snapshot of PET-MAD's zero-point and 300 K vibrations. The sheet is cut from the 2H crystal, as r²SCAN+rVV10 relaxes that. Its edges are the free sheet's in HSE06, each moved as spin–orbit coupling moves r²SCAN's. The code is our DFT code, but for the crystal, the spin–orbit shifts and the glass's ε∞, which are VASP's. VASP is version 6.6.1, in our patched build r9 for the channel, and its unpatched build for the permittivity. Stacks and cells of the glass are tested by their structures, with limits of our own, and those that fail are left out of the means. A stack fails if its film flew apart in the melt, if its film is polarised, if it holds a molecule of N₂, or if it partly crystallised. A cell of the glass fails for either of the last two reasons, and also counts as partly crystallised if neighbouring cations' bond-order vectors q₆ overlap by over 0.5 on average. One with a bond between two anions is also run in r²SCAN on 2×2×2 k-points, and fails unless it has a gap of at least 0.5 eV there. Any that fail several tests are counted under only one. The method's own check against measurements was made without these tests. A film counts as polarised if its ions' formal charges, such as −2 for O, add up to a dipole of over 15 e Å, or if its potential varies by over 1 eV with depth. That potential is r²SCAN's at the atoms, less the bulk glass's, averaged over each of six layers 3 Å deep, and without the part that the two surfaces share in the median of this design's films.", "check_against_measurements": {"summary": "This method failed its check, against 20 barriers for holes by photoemission on MoS₂ and WS₂ of one or more layers. A change of insulator was 1.31 eV off (root mean square), where 0.5 was allowed and predicting no change gives 1.28. The values were 1.0 eV off, and the worst, one each of TiO₂ and ZnO, 2.5 eV. Three changes of channel on silica were 0.95 eV off, against 0.57. Six conduction edges by internal photoemission were from 0.4 eV too low to 1.4 eV too high. These figures are from before hydrogen was tethered to the anions in the melt. The channel's gap, which the barrier for electrons subtracts, is unchecked, as are the density, the permittivity and the bonds.", "properties": {}}, "caveats": ["A stack has a gap if r²SCAN gives it over 0.3 eV at its one k-point. The others are averaged in, and the mean is unsound if they are the majority.", "By our own rule, a cell is partly crystallised if its cations' strongest Bragg peak is over half a perfect crystal's. Glassy ones have 0.15 to 0.4 of it, and some lie between.", "The hybrid's gaps of these glasses can miss those of real films by about 2 eV either way. Silica's is 9.9 eV against a measured 8.9 (Afanas'ev and Stesmans, 2000).", "The quick quench leaves defects in some films, such as molecules of water, or silicon with under four anions."], "caution": "Some of these results are doubtful; see the notes after them.", "against_photoemission": "This very pair wasn't compared. In the check's SiO₂ on monolayer MoS₂, the insulator's conduction edge over the channel's valence edge is 1.41 eV above one group's measured value. In the check's SiO₂ on multilayer MoS₂, the insulator's conduction edge over the channel's valence edge is 0.97 eV above one group's measured value. Nitrogen moves the valence edge, and this design may miss by another amount.", "this_stack": {"electron_barrier_ev": 2.707, "hole_barrier_ev": 2.591, "r2scan_gap_at_one_k_point_ev": 2.115}, "mean_of_all_stacks": {"electron_barrier_ev": 3.053, "hole_barrier_ev": 2.253, "percent_with_a_gap": 100.0}, "stacks_in_the_mean": "6 of 16", "partly_crystallised": false, "strongest_bragg_peak_of_the_cations": 0.258, "closest_pair_across_without_hydrogen": {"atoms": "S–O", "angstrom": 2.89}, "hydrogens_on_no_anion": 0, "oxygens_with_two_or_more_hydrogens": 0, "silicons_with_under_four_anions": 0, "quench_ps": 14.7, "structure_from_learned_potential": {"lattice_angstrom": [[11.0, 0.0, 0.0], [-5.5, 9.526, 0.0], [0.0, 0.0, 26.125]], "sites_fractional": [["Mo", 0.1541, 0.6591, 0.0552], ["S", 0.8208, 0.3237, 0.9965], ["S", 0.8204, 0.3259, 0.1154], ["Mo", 0.322, 0.9917, 0.0557], ["S", 0.9871, 0.6577, 0.995], ["S", 0.9859, 0.6595, 0.1133], ["Mo", 0.1547, 0.1576, 0.0565], ["S", 0.8186, 0.8245, 0.9959], ["S", 0.8218, 0.8246, 0.1151], ["Mo", 0.3221, 0.4915, 0.0567], ["S", 0.9868, 0.1572, 0.9979], ["S", 0.9868, 0.1574, 0.1159], ["Mo", 0.4879, 0.8255, 0.0561], ["S", 0.1547, 0.4899, 0.9968], ["S", 0.1541, 0.493, 0.1155], ["Mo", 0.4892, 0.3248, 0.0569], ["S", 0.156, 0.9932, 0.9961], ["S", 0.1527, 0.9881, 0.1144], ["Mo", 0.6547, 0.658, 0.0561], ["S", 0.3235, 0.325, 0.9979], ["S", 0.3215, 0.3247, 0.1163], ["Mo", 0.8196, 0.9901, 0.0561], ["S", 0.4877, 0.6582, 0.9969], ["S", 0.4886, 0.6594, 0.1158], ["Mo", 0.654, 0.1577, 0.0562], ["S", 0.3225, 0.826, 0.9961], ["S", 0.3203, 0.8251, 0.1153], ["Mo", 0.8202, 0.4913, 0.0551], ["S", 0.4888, 0.1592, 0.9967], ["S", 0.4876, 0.1574, 0.116], ["Mo", 0.9862, 0.8245, 0.0543], ["S", 0.6532, 0.491, 0.9964], ["S", 0.6559, 0.4923, 0.1157], ["Mo", 0.9867, 0.3243, 0.0565], ["S", 0.6542, 0.9915, 0.9966], ["S", 0.654, 0.9915, 0.1159], ["N", 0.4606, 0.8185, 0.5395], ["O", 0.8891, 0.1109, 0.7392], ["N", 0.6862, 0.8075, 0.4888], ["Be", 0.2996, 0.4328, 0.4505], ["Si", 0.2261, 0.9396, 0.3476], ["O", 0.1935, 0.1104, 0.6154], ["N", 0.2851, 0.1891, 0.529], ["N", 0.5362, 0.8855, 0.433], ["O", 0.1637, 0.4111, 0.3532], ["Si", 0.8673, 0.1393, 0.5339], ["Be", 0.0201, 0.4876, 0.6745], ["Si", 0.3126, 0.6601, 0.5178], ["Si", 0.6803, 0.4135, 0.5051], ["O", 0.8125, 0.4462, 0.4715], ["Be", 0.1511, 0.3161, 0.6709], ["Be", 0.2449, 0.4885, 0.6148], ["O", 0.241, 0.0688, 0.7695], ["O", 0.6925, 0.4572, 0.277], ["O", 0.5576, 0.2534, 0.5053], ["Si", 0.969, 0.7431, 0.5654], ["Si", 0.3952, 0.2953, 0.387], ["O", 0.7479, 0.1237, 0.662], ["Be", 0.6586, 0.024, 0.6175], ["O", 0.1889, 0.6234, 0.299], ["Be", 0.4354, 0.6961, 0.4362], ["Si", 0.4374, 0.8554, 0.3765], ["Si", 0.6932, 0.6727, 0.5162], ["Be", 0.1546, 0.2078, 0.5106], ["N", 0.732, 0.0076, 0.5671], ["Be", 0.5953, 0.3523, 0.6077], ["O", 0.3036, 0.5106, 0.8448], ["Be", 0.158, 0.6661, 0.5849], ["O", 0.4962, 0.7692, 0.8207], ["Si", 0.3004, 0.2349, 0.7567], ["O", 0.0239, 0.1518, 0.5478], ["Si", 0.8634, 0.08, 0.6777], ["O", 0.4228, 0.0192, 0.2399], ["N", 0.2807, 0.8533, 0.3866], ["Be", 0.7636, 0.3915, 0.7736], ["Si", 0.9599, 0.6775, 0.7412], ["O", 0.2589, 0.8228, 0.5878], ["O", 0.1212, 0.8012, 0.7599], ["N", 0.3846, 0.6722, 0.374], ["O", 0.9548, 0.6543, 0.3053], ["Si", 0.0043, 0.1705, 0.8729], ["Si", 0.623, 0.8396, 0.5454], ["O", 0.7901, 0.3223, 0.8218], ["O", 0.346, 0.3234, 0.8079], ["O", 0.8507, 0.6997, 0.5216], ["Be", 0.1859, 0.0418, 0.5648], ["Si", 0.7652, 0.3659, 0.2952], ["Be", 0.1874, 0.7277, 0.4283], ["O", 0.3725, 0.0786, 0.3295], ["O", 0.4135, 0.5916, 0.6451], ["O", 0.346, 0.7578, 0.7047], ["Be", 0.0426, 0.1949, 0.7605], ["Si", 0.5434, 0.4337, 0.2986], ["O", 0.4927, 0.4098, 0.6082], ["O", 0.6447, 0.2012, 0.2947], ["O", 0.9144, 0.7919, 0.6149], ["O", 0.8757, 0.3882, 0.248], ["O", 0.3861, 0.5646, 0.7459], ["N", 0.8493, 0.0904, 0.468], ["Si", 0.9938, 0.82, 0.3064], ["O", 0.8767, 0.195, 0.8835], ["O", 0.7942, 0.903, 0.3931], ["Si", 0.5176, 0.2, 0.7031], ["Be", 0.9456, 0.4488, 0.391], ["O", 0.0733, 0.2329, 0.8156], ["N", 0.2388, 0.7441, 0.4865], ["O", 0.545, 0.5743, 0.318], ["O", 0.6123, 0.5119, 0.4946], ["Be", 0.9462, 0.9735, 0.3763], ["O", 0.5895, 0.617, 0.8125], ["N", 0.6176, 0.6895, 0.5721], ["O", 0.2495, 0.2211, 0.3558], ["O", 0.2253, 0.5723, 0.5701], ["O", 0.5307, 0.3464, 0.3523], ["O", 0.845, 0.3984, 0.3486], ["O", 0.1769, 0.2493, 0.7252], ["Si", 0.8242, 0.7784, 0.6649], ["N", 0.9956, 0.6046, 0.5763], ["Be", 0.459, 0.5705, 0.3625], ["O", 0.5123, 0.9293, 0.6365], ["O", 0.6706, 0.6331, 0.6654], ["Si", 0.4938, 0.0639, 0.2951], ["Be", 0.7572, 0.1802, 0.8504], ["O", 0.6229, 0.046, 0.8393], ["Si", 0.2108, 0.5766, 0.3551], ["N", 0.1629, 0.4767, 0.6736], ["Si", 0.5177, 0.9266, 0.8024], ["O", 0.0997, 0.5853, 0.3953], ["O", 0.9984, 0.1533, 0.3751], ["Be", 0.276, 0.9953, 0.2429], ["Be", 0.3144, 0.2665, 0.5926], ["Be", 0.752, 0.9849, 0.765], ["O", 0.4088, 0.0265, 0.7129], ["O", 0.1246, 0.234, 0.2753], ["O", 0.0062, 0.1821, 0.6498], ["O", 0.7997, 0.9137, 0.6689], ["O", 0.9506, 0.3429, 0.4314], ["Be", 0.702, 0.5884, 0.7938], ["O", 0.3693, 0.0011, 0.5017], ["Be", 0.0953, 0.1757, 0.6044], ["O", 0.5832, 0.2364, 0.6445], ["O", 0.5151, 0.9448, 0.3259], ["Be", 0.2621, 0.2394, 0.2531], ["O", 0.1622, 0.2833, 0.899], ["O", 0.2214, 0.096, 0.2245], ["Si", 0.4242, 0.5944, 0.8056], ["O", 0.4006, 0.4417, 0.4055], ["O", 0.595, 0.95, 0.746], ["Be", 0.2395, 0.3488, 0.84], ["O", 0.9924, 0.5829, 0.7047], ["N", 0.36, 0.5753, 0.4779], ["N", 0.1643, 0.8657, 0.2816], ["Si", 0.0985, 0.686, 0.2735], ["Be", 0.4101, 0.8618, 0.5923], ["N", 0.8188, 0.5613, 0.7789], ["Si", 0.7178, 0.9256, 0.4415], ["O", 0.4353, 0.2807, 0.7185], ["O", 0.7245, 0.4194, 0.5692], ["N", 0.0604, 0.9243, 0.3592], ["Si", 0.272, 0.942, 0.7597], ["Si", 0.8847, 0.4281, 0.5797], ["Be", 0.7436, 0.2654, 0.6692], ["Be", 0.649, 0.7812, 0.8205], ["O", 0.0756, 0.6456, 0.2138], ["Be", 0.8856, 0.3636, 0.4819], ["Si", 0.3922, 0.1574, 0.4918], ["Be", 0.4237, 0.8917, 0.4851], ["O", 0.6772, 0.2753, 0.7287], ["O", 0.1446, 0.28, 0.4594], ["O", 0.8781, 0.3838, 0.6406], ["O", 0.7764, 0.9015, 0.8037], ["Si", 0.5463, 0.5785, 0.6221], ["O", 0.9079, 0.7796, 0.7149], ["Be", 0.4715, 0.9065, 0.6948], ["O", 0.2278, 0.34, 0.6108], ["N", 0.8883, 0.3068, 0.5391], ["O", 0.3793, 0.1895, 0.432], ["O", 0.1051, 0.8878, 0.5426], ["N", 0.9774, 0.0096, 0.8877], ["Si", 0.9851, 0.2161, 0.4327], ["Si", 0.1347, 0.2579, 0.3349], ["O", 0.3663, 0.9162, 0.8012], ["Si", 0.3213, 0.6045, 0.6964], ["Be", 0.2352, 0.8617, 0.5279], ["O", 0.4137, 0.3441, 0.2613], ["O", 0.8793, 0.8459, 0.277], ["H", 0.7847, 0.7677, 0.2744], ["H", 0.1211, 0.0468, 0.2199], ["H", 0.9114, 0.3243, 0.2485], ["H", 0.0016, 0.5485, 0.2095], ["H", 0.0601, 0.999, 0.8977], ["H", 0.8619, 0.399, 0.8412], ["H", 0.1728, 0.3555, 0.9226], ["H", 0.9113, 0.9325, 0.8637]]}, "structure_after_r2scan": {"lattice_angstrom": [[11.0, 0.0, 0.0], [-5.5, 9.526, 0.0], [0.0, 0.0, 26.125]], "sites_fractional": [["Mo", 0.1098, 0.611, 0.0575], ["S", 0.7762, 0.2757, 0.998], ["S", 0.7757, 0.277, 0.1177], ["Mo", 0.2768, 0.9436, 0.0581], ["S", 0.9426, 0.6099, 0.9973], ["S", 0.9407, 0.6093, 0.116], ["Mo", 0.1099, 0.1102, 0.0589], ["S", 0.7753, 0.7769, 0.9977], ["S", 0.7766, 0.7767, 0.1175], ["Mo", 0.2769, 0.4439, 0.0586], ["S", 0.9443, 0.111, 0.9991], ["S", 0.9423, 0.11, 0.1184], ["Mo", 0.4434, 0.777, 0.0577], ["S", 0.1099, 0.4429, 0.9985], ["S", 0.1094, 0.4448, 0.1179], ["Mo", 0.444, 0.2769, 0.059], ["S", 0.1107, 0.945, 0.9983], ["S", 0.1081, 0.9407, 0.1176], ["Mo", 0.6096, 0.61, 0.0579], ["S", 0.2783, 0.2762, 0.0], ["S", 0.2771, 0.278, 0.1187], ["Mo", 0.7764, 0.9436, 0.058], ["S", 0.4427, 0.6096, 0.9982], ["S", 0.4438, 0.611, 0.1179], ["Mo", 0.6097, 0.1098, 0.058], ["S", 0.2771, 0.7778, 0.9979], ["S", 0.2769, 0.7768, 0.1174], ["Mo", 0.7755, 0.4427, 0.0572], ["S", 0.4433, 0.1108, 0.9985], ["S", 0.4435, 0.1096, 0.1181], ["Mo", 0.9422, 0.7766, 0.0571], ["S", 0.6083, 0.4426, 0.9981], ["S", 0.6113, 0.4444, 0.1181], ["Mo", 0.9428, 0.2768, 0.0583], ["S", 0.6101, 0.9437, 0.9979], ["S", 0.6096, 0.9432, 0.1178], ["N", 0.4711, 0.829, 0.539], ["O", 0.8972, 0.1208, 0.7385], ["N", 0.6984, 0.8194, 0.4887], ["Be", 0.31, 0.4435, 0.4495], ["Si", 0.2379, 0.9509, 0.3472], ["O", 0.2045, 0.1198, 0.6153], ["N", 0.2946, 0.1989, 0.5287], ["N", 0.5477, 0.8967, 0.4326], ["O", 0.176, 0.4224, 0.3529], ["Si", 0.8786, 0.1504, 0.534], ["Be", 0.029, 0.4957, 0.6758], ["Si", 0.3227, 0.6698, 0.5173], ["Si", 0.6908, 0.4245, 0.5056], ["O", 0.8215, 0.4549, 0.4712], ["Be", 0.1612, 0.3269, 0.6703], ["Be", 0.2538, 0.4985, 0.6143], ["O", 0.2495, 0.0811, 0.77], ["O", 0.7032, 0.4694, 0.2758], ["O", 0.5682, 0.264, 0.5079], ["Si", 0.9778, 0.754, 0.5648], ["Si", 0.4091, 0.3084, 0.3868], ["O", 0.7578, 0.1356, 0.6617], ["Be", 0.6682, 0.037, 0.6171], ["O", 0.1979, 0.6322, 0.2981], ["Be", 0.4477, 0.7071, 0.4357], ["Si", 0.4494, 0.8678, 0.376], ["Si", 0.7021, 0.6824, 0.5154], ["Be", 0.1647, 0.218, 0.51], ["N", 0.7424, 0.019, 0.567], ["Be", 0.6055, 0.3629, 0.6073], ["O", 0.3067, 0.523, 0.8439], ["Be", 0.1694, 0.6796, 0.5854], ["O", 0.5035, 0.7823, 0.8209], ["Si", 0.3093, 0.247, 0.7569], ["O", 0.0346, 0.1613, 0.5476], ["Si", 0.8719, 0.0899, 0.677], ["O", 0.4345, 0.0289, 0.2396], ["N", 0.2924, 0.8646, 0.3862], ["Be", 0.7773, 0.4073, 0.7737], ["Si", 0.9681, 0.6861, 0.7425], ["O", 0.2698, 0.8365, 0.5873], ["O", 0.1309, 0.8131, 0.7587], ["N", 0.3959, 0.6843, 0.3733], ["O", 0.9645, 0.6653, 0.3047], ["Si", 0.0117, 0.1768, 0.8708], ["Si", 0.6337, 0.8506, 0.5452], ["O", 0.8052, 0.3365, 0.8214], ["O", 0.3522, 0.3356, 0.8081], ["O", 0.8591, 0.7068, 0.5208], ["Be", 0.1965, 0.051, 0.5647], ["Si", 0.7766, 0.3787, 0.2942], ["Be", 0.1977, 0.7389, 0.4279], ["O", 0.3842, 0.0904, 0.329], ["O", 0.4239, 0.6018, 0.645], ["O", 0.3548, 0.7682, 0.7033], ["Be", 0.0509, 0.2064, 0.7593], ["Si", 0.5526, 0.4428, 0.2971], ["O", 0.5025, 0.4199, 0.6078], ["O", 0.6561, 0.2141, 0.2935], ["O", 0.9223, 0.8067, 0.613], ["O", 0.8878, 0.4021, 0.2471], ["O", 0.3985, 0.5786, 0.7458], ["N", 0.8607, 0.1017, 0.4679], ["Si", 0.0056, 0.8316, 0.3063], ["O", 0.8826, 0.1973, 0.8829], ["O", 0.8055, 0.9136, 0.3928], ["Si", 0.5276, 0.213, 0.7036], ["Be", 0.9573, 0.4593, 0.3901], ["O", 0.0804, 0.247, 0.8142], ["N", 0.2487, 0.7542, 0.4861], ["O", 0.5505, 0.582, 0.3159], ["O", 0.6212, 0.5211, 0.494], ["Be", 0.9576, 0.9846, 0.3757], ["O", 0.5948, 0.6284, 0.8153], ["N", 0.6258, 0.6982, 0.5712], ["O", 0.2611, 0.2324, 0.357], ["O", 0.2357, 0.5847, 0.5702], ["O", 0.5429, 0.3582, 0.3513], ["O", 0.8558, 0.4096, 0.3478], ["O", 0.1861, 0.2602, 0.7246], ["Si", 0.8336, 0.7885, 0.664], ["N", 0.006, 0.6173, 0.5773], ["Be", 0.4679, 0.5806, 0.3611], ["O", 0.5222, 0.9415, 0.6359], ["O", 0.6807, 0.6425, 0.6645], ["Si", 0.5057, 0.0761, 0.2947], ["Be", 0.7676, 0.1925, 0.8497], ["O", 0.632, 0.0607, 0.8375], ["Si", 0.2222, 0.5882, 0.3544], ["N", 0.1728, 0.4869, 0.6733], ["Si", 0.5255, 0.9393, 0.8016], ["O", 0.1104, 0.5962, 0.3945], ["O", 0.0092, 0.1643, 0.3747], ["Be", 0.2872, 0.0042, 0.2426], ["Be", 0.3239, 0.2768, 0.5922], ["Be", 0.7594, 0.9937, 0.7639], ["O", 0.4176, 0.0399, 0.7129], ["O", 0.1362, 0.2427, 0.2755], ["O", 0.0155, 0.1914, 0.6494], ["O", 0.8072, 0.9227, 0.6692], ["O", 0.9616, 0.3536, 0.4308], ["Be", 0.7097, 0.6024, 0.7962], ["O", 0.3793, 0.0122, 0.501], ["Be", 0.1054, 0.1847, 0.6042], ["O", 0.5933, 0.2486, 0.6448], ["O", 0.5282, 0.9582, 0.3258], ["Be", 0.2709, 0.2456, 0.2523], ["O", 0.1673, 0.2917, 0.8979], ["O", 0.2291, 0.1015, 0.2239], ["Si", 0.4312, 0.6069, 0.806], ["O", 0.4135, 0.4547, 0.4049], ["O", 0.602, 0.9594, 0.745], ["Be", 0.2446, 0.3617, 0.8394], ["O", 0.9965, 0.5799, 0.7107], ["N", 0.3706, 0.5856, 0.4773], ["N", 0.1762, 0.8763, 0.2818], ["Si", 0.1088, 0.6971, 0.273], ["Be", 0.4205, 0.8739, 0.5915], ["N", 0.8273, 0.5761, 0.7808], ["Si", 0.7289, 0.937, 0.4411], ["O", 0.4452, 0.2938, 0.719], ["O", 0.7361, 0.4324, 0.5695], ["N", 0.0722, 0.9359, 0.3589], ["Si", 0.2807, 0.9549, 0.759], ["Si", 0.8961, 0.4402, 0.5799], ["Be", 0.7532, 0.2775, 0.6693], ["Be", 0.6553, 0.7932, 0.8215], ["O", 0.0845, 0.6597, 0.2131], ["Be", 0.8963, 0.3739, 0.4814], ["Si", 0.4041, 0.1696, 0.492], ["Be", 0.4341, 0.9023, 0.4847], ["O", 0.6877, 0.2888, 0.7291], ["O", 0.1555, 0.2906, 0.4589], ["O", 0.8881, 0.3961, 0.6409], ["O", 0.7828, 0.9091, 0.8023], ["Si", 0.5558, 0.5884, 0.6216], ["O", 0.9203, 0.7866, 0.7123], ["Be", 0.4817, 0.9159, 0.6941], ["O", 0.2375, 0.3501, 0.6104], ["N", 0.9004, 0.319, 0.5391], ["O", 0.3967, 0.205, 0.4322], ["O", 0.1139, 0.8979, 0.5415], ["N", 0.9937, 0.0174, 0.8821], ["Si", 0.996, 0.2267, 0.4322], ["Si", 0.1471, 0.2688, 0.335], ["O", 0.3737, 0.9279, 0.8007], ["Si", 0.331, 0.6149, 0.6961], ["Be", 0.2446, 0.872, 0.527], ["O", 0.4233, 0.3492, 0.2602], ["O", 0.8957, 0.8628, 0.2761], ["H", 0.8044, 0.7847, 0.2677], ["H", 0.1283, 0.0498, 0.2202], ["H", 0.9244, 0.3388, 0.2473], ["H", 0.01, 0.5626, 0.2088], ["H", 0.0808, 0.0122, 0.89], ["H", 0.8762, 0.4127, 0.8414], ["H", 0.1735, 0.3579, 0.9236], ["H", 0.9288, 0.9409, 0.8577]]}, "definitions": "The barrier for holes is the channel's valence edge less the insulator's, and that for electrons is the insulator's conduction edge less the channel's. By our own rule, the glass's valence edge passes over one filled level for every 20 anions, which in oxides usually puts it 0.2 to 0.7 eV under the highest, and with nitrogen can put it further. Its conduction edge passes over up to as many empty levels that are spread over fewer than ten atoms.", "notes_on_the_results": {"caveats": ["The barriers rest on the dipoles of the film's faces, which the potential and the assumed amount of hydrogen set, and the standard errors leave that out. The potential feels no long-range field, and nothing keeps a film unpolarised. So a stack's barriers are for the film's middle, between faces whose own can differ by up to 1 eV in the stacks that count. An insulator that is grown on a sheet may meet it quite differently, and its screening of the sheet's gap isn't included."]}, "run_times": ["r²SCAN and HSE06 on the channel in our DFT code, 2 runs (3 to 12 atoms): 8 to 30 s each on 16 vCPUs (AMD EPYC, Intel Xeon).", "melt, quench and vibrations of the glass with PET-MAD, 6 runs (132 atoms): 3,693 to 4,147 s each on 4 vCPUs (AMD EPYC).", "r²SCAN relaxation of the glass in our DFT code, 6 runs (132 atoms): 195 to 330 s each on 16 vCPUs (AMD EPYC, Intel Xeon).", "levels of the glass in our DFT code, once with HSE06 and twice with dielectric-dependent PBE0, 6 runs (132 atoms): 140 to 276 s each on 16 vCPUs (AMD EPYC, Intel Xeon).", "melt and quench of the film with PET-MAD, 16 runs (158 atoms): 1,900 to 3,773 s each on 4 vCPUs (AMD EPYC, Intel Xeon).", "relaxation of the sheet on the film with PET-MAD and D3, 16 runs (194 atoms): 597 to 996 s each on 4 vCPUs (AMD EPYC).", "r²SCAN+rVV10 relaxation of the stack in our DFT code, 16 runs (194 atoms): 61 to 322 s each on 16 vCPUs (AMD EPYC, Intel Xeon)."]}